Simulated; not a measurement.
{"formula": "C8H8N2Br2", "space_group": "C2/m", "property": "band gap under pressure", "method": {"name": "r²SCAN+rVV10, from cells of slightly less and more volume with the shape and atoms relaxed, at 0 K", "program": "dft", "known_error": "In our tests of r²SCAN on nine mostly stiff crystals without moments, the gap's dE/d ln V was on average 1.0 eV from the measured one and its dE/dP 7 meV per GPa, though a soft crystal's error per GPa can be many times that."}, "notes": ["Its molecules, chains or layers are only weakly bound to one another, so the modulus, and any slope per GPa, is rough.", "The remaining notes are on the crystal's structure and ground state.", "In a crystal of molecules, the gap in r²SCAN+rVV10 was typically 35 to 45% narrower than by G₀W₀ in our tests."], "caution": "Some of these results are doubtful; see the notes after them.", "structure": {"cell": {"a": 11.804, "b": 6.684, "c": 6.339, "beta": 111.48}, "sites": [["C", "4i", 0.1083, 0, 0.21], ["C", "4i", 0.2133, 0, 0.1416], ["C", "8j", 0.0314, 0.189, 0.1291], ["H", "8j", 0.0358, 0.1929, 0.7898], ["H", "8j", 0.0883, 0.3219, 0.1817], ["N", "4i", 0.294, 0, 0.0798], ["Br", "4i", 0.1774, 0, 0.5477]], "relaxed_in": "r²SCAN+rVV10", "starting_structure": "a measured one from the Crystallography Open Database"}, "values": {"gap_slope_with_pressure_meV_per_GPa": -33.5, "gap_slope_with_log_volume_eV": 0.37, "least_direct_gap_slope_with_log_volume_eV": 0.37, "hydrostatic_bulk_modulus_GPa": 11.1}, "ground_state": {"method": "r²SCAN+rVV10", "program": "dft", "energy_above_hull_meV_per_atom": 378, "band_gap_eV": 4.11, "magnetic_order": "none"}, "notes_on_the_results": {"notes": ["With 2% less and more volume (steps of 0.02 in ln V), and the shape and atoms relaxed, the pressure changes by +0.24 and −0.20 GPa, which is a bulk modulus of 11.1 GPa. Each 1% of volume changes a by 0.09%, b by 0.65% and c by 0.24%, and the angles too.", "The r²SCAN+rVV10 gap changes by −8 meV when squeezed and by +7 meV when stretched, so dE/d ln V is 0.37 eV and dE/dP is −33.5 meV per GPa.", "The least direct gap changes by −7 meV when squeezed and by +7 meV when stretched, so its dE/d ln V is 0.37 eV and its dE/dP is −33.0 meV per GPa.", "A slope of under 1 eV in the volume is within the method's error, so even its sign is unsure.", "The remaining notes are on the crystal's structure and ground state.", "Its volume ends 5% smaller than in the measured structure from which it began. The calculation leaves out thermal and zero-point expansion."]}, "run_times": {"this_property": ["r²SCAN+rVV10 relaxation in a fixed cell, 9 runs (20 atoms, 180 k-points): from 6 s (2 steps) to 22 s (6 steps) on 16 vCPUs, summing to 1.8 min.", "r²SCAN+rVV10 single point with band energies, 3 runs (20 atoms, 48 k-points, bands at 56 k-points): 4 to 5 s each on 16 vCPUs (AMD EPYC), summing to 14 s.", "Together these used 32 vCPU-minutes."]}}